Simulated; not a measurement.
{"formula": "ScZr3In", "space_group": "Cmcm", "property": "magnetic moments under pressure", "method": {"name": "r²SCAN, from cells of slightly less and more volume with the shape and atoms relaxed, at 0 K", "program": "dft", "known_error": "In our tests of r²SCAN on three strongly magnetic metals, the net moment's fall with pressure was within 12% of the measured one in two of them, but three times too small in YFe₂, and in 29 crystals whose d ln m/d ln V was 1 or more, another meta-GGA found no magnetic order in half, and typically differed by a factor of two in the rest."}, "caution": "The crystal's structure or ground state is in some doubt; see the notes after the results.", "structure": {"cell": {"a": 4.345, "b": 23.655, "c": 4.468}, "sites": [["Sc", "4c", 0, 0.2482, 0.25], ["Zr", "4c", 0, 0.4516, 0.25], ["Zr", "4c", 0, 0.6446, 0.25], ["Zr", "4c", 0, 0.8508, 0.25], ["In", "4c", 0, 0.0511, 0.25]], "relaxed_in": "r²SCAN", "starting_structure": "a calculated one from the Alexandria database"}, "values": {"log_moment_slope_with_log_volume": 9.94, "hydrostatic_bulk_modulus_GPa": 83.6}, "ground_state": {"method": "r²SCAN", "program": "dft", "energy_above_hull_meV_per_atom": 114, "magnetic_order": "ferromagnetic", "kind_of_order_is_decided_in_this_method": false}, "notes_on_the_results": {"notes": ["With 2% less and more volume (steps of 0.02 in ln V), and the shape and atoms relaxed, in the same magnetic order, the pressure changes by +1.73 and −1.61 GPa, which is a bulk modulus of 83.6 GPa. Each 1% of volume changes a by 0.32%, b by 0.34% and c by 0.34%.", "The integral of the spin density's size, which is 0.11 μB per atom, changes by −20.03% when squeezed and by +19.73% when stretched, so d ln m/d ln V is 9.94. The net moment changes by −0.086 and +0.070 μB per formula unit.", "The remaining notes are on the crystal's structure and ground state.", "The magnetic order is undecided, since the lowest states are too close to rank with confidence. DFT often gives a metal weak moments that the real one lacks, so this one's may not be real."]}, "run_times": {"this_property": ["r²SCAN relaxation in a fixed cell, 6 runs (10 atoms, 495 k-points, spin-polarised): from 73 s (2 steps) to 2.2 min (5 steps) on 16 vCPUs (Intel Xeon), summing to 9.6 min."]}}